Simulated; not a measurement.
{"material": "amorphous Al₀.₉Sc₀.₁O₁.₅ on Ge", "family": "amorphous insulators on silicon, germanium and other cubic channels", "design": {"channel": "Ge", "host": "Al", "guest": "Sc", "share": 0.1, "nitrogen": 0}, "what": "band alignment of amorphous Al₀.₉Sc₀.₁O₁.₅ and Ge(001), as the mean of 10 stacks", "method": "A stack is periodic, with two abrupt interfaces on Ge(001), and has no native oxide, interlayer or hydrogen. No fixed charge is added. The insulator has just enough extra anions to take the electrons of the faces' cut bonds. The insulator was melted and quenched between the faces by the learned potential PET-MAD, with every mass set to 25 u, under restraints that keep the channel whole, its back bonds free of anions, the anions apart and the film unpolarised. Then r²SCAN relaxed it for up to about eight steps at one k-point, with the channel's inner planes held, and lined up the two sides by the potentials at their atoms. The insulator's edges are medians over 6 cells of the glass alone, which PET-MAD quenched and r²SCAN relaxed. They are from PBE0 with 1/ε∞ of exact exchange, in one snapshot of PET-MAD's zero-point and 300 K vibrations. The channel's edges are HSE06's at r²SCAN's lattice, with the valence edge raised as spin–orbit coupling raises r²SCAN's. The code is our DFT code, but for the channel's lattice and spin–orbit shift and the glass's ε∞, which are VASP's. VASP is version 6.6.1, in our patched build r9 for the channel, and our patched build r10 for the permittivity. Stacks and cells of the glass are tested by their structures, with limits of our own, and those that fail are left out of the means. A stack fails if no chain of bonds leads through its insulator, if it holds a molecule of N₂, or if it partly crystallised. A cell of the glass fails for either of the last two reasons, and also counts as partly crystallised if neighbouring cations' bond-order vectors q₆ overlap by over 0.5 on average. One with a bond between two anions is also run in r²SCAN on 2×2×2 k-points, and fails unless it has a gap of at least 0.5 eV there. Any that fail several tests are counted under only one. The method's own check against measurements was made without these tests. PET-MAD gives forces in two ways, as the gradient of its energy and by a quicker direct prediction, which needn't agree with it. The glass alone was quenched with the gradient. The stacks, and the glasses in the method's own check against measurements, were quenched with the direct forces. On average, the middles of the stacks' films are 92% as dense as the glass. In 1 of the 10 stacks that count, the potential bends inside the channel as if that had lost electrons to the film. The optical permittivity is from r²SCAN in VASP.", "check_against_measurements": {"summary": "This method failed its check, against internal photoemission from one group on 12 channels and photoemission from seven groups on silicon. Between channels, a change in the insulator's conduction edge over the channel's valence edge was 0.68 eV off (root mean square), where 0.5 was allowed and predicting no change gives 0.70. A change of insulator was 0.69 eV off for electrons, against 0.64, and 0.87 for holes, against 0.92. Without silica, both were about twice as far off as predicting no change. Against internal photoemission, the conduction edges of insulators other than silica lay 0.5 eV too low on silicon, on average, and 0.5 eV too high on germanium. Barriers for holes were 0.7 eV too high on average, and Al₂O₃'s and HfO₂'s on silicon 0.9 to 2.3 eV too high. Nine of the alloy channels weren't compared, SiGe among them. The channel's gap, which the barrier for electrons subtracts, is unchecked, as are the density, the permittivity and the bonds.", "properties": {}}, "caveats": ["The potential feels no long-range field, and it sets where the ions near the interface end up, and so the interface's dipole. Melting eight pairs again in r²SCAN moved their mean barriers by up to 0.7 eV, and the standard errors leave that out.", "A stack has a gap if r²SCAN gives it over 0.3 eV at its one k-point. The others are averaged in, and the mean is unsound if they are the majority.", "By our own rule, a cell is partly crystallised if its cations' strongest Bragg peak is over half a perfect crystal's. Glassy ones have 0.15 to 0.4 of it, and some lie between.", "The hybrid's gaps of these glasses can miss those of real films by about 2 eV either way. Silica's is 9.9 eV against a measured 8.9 (Afanas'ev and Stesmans, 2000)."], "against_photoemission": "This very pair wasn't compared. In the check's Al₂O₃ on Ge, the insulator's conduction edge over the channel's valence edge is 0.58 eV above one group's measured value, and the barrier for holes is 0.48 eV above what follows from that group's gap of the insulator. This design may miss by another amount.", "percent_of_stacks_with_a_gap": 90.0, "channel_gap_ev": 0.618, "values": {"electron_barrier_ev": 2.782, "hole_barrier_ev": 3.659, "insulator_gap_ev": 7.059, "density_g_cm3": 3.151, "optical_permittivity": 2.894}, "standard_errors_of_sampling": {"electron_barrier_ev": 0.137, "hole_barrier_ev": 0.145, "insulator_gap_ev": 0.054, "density_g_cm3": 0.034, "optical_permittivity": 0.023}, "standard_deviation_between_stacks_ev": 0.43, "with_the_glass_edges_from": {"r2scan": {"electron_barrier_ev": 2.062, "hole_barrier_ev": 1.916}, "hse06": {"electron_barrier_ev": 2.246, "hole_barrier_ev": 2.772}, "dielectric_dependent_pbe0_at_rest": {"electron_barrier_ev": 2.891, "hole_barrier_ev": 3.776}}, "tests_of_the_structures": {"stacks": {"calculated": 10, "passed": 10}, "cells_of_the_glass": {"calculated": 6, "passed": 6}}, "definitions": "The barrier for holes is the channel's valence edge less the insulator's, and that for electrons is the insulator's conduction edge less the channel's. By our own rule, the glass's valence edge passes over one filled level for every 20 anions, which in oxides usually puts it 0.2 to 0.7 eV under the highest, and with nitrogen can put it further. Its conduction edge passes over up to as many empty levels that are spread over fewer than ten atoms.", "run_times": ["r²SCAN and HSE06 on the channel's crystal in our DFT code (8 atoms): 44 s on 16 vCPUs (Intel Xeon).", "melt and quench of the insulator on the channel with PET-MAD, 10 runs (254 atoms): 1,307 to 1,928 s each on 16 vCPUs (AMD EPYC).", "r²SCAN relaxation of the stack in our DFT code, 10 runs (254 atoms): 185 to 404 s each on 16 vCPUs (AMD EPYC, Intel Xeon).", "melt, quench and vibrations of the glass with PET-MAD, on its energy's gradient, 6 runs (125 atoms): 2,994 to 4,761 s each on 4 vCPUs (AMD EPYC, Intel Xeon).", "r²SCAN relaxation of the glass in our DFT code, 6 runs (125 atoms): 98 to 219 s each on 16 vCPUs (AMD EPYC).", "levels of the glass in our DFT code, once with HSE06 and twice with dielectric-dependent PBE0, 6 runs (125 atoms): 138 to 210 s each on 16 vCPUs (AMD EPYC)."]}